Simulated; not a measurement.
{"subject": "A substitution in water: the Si–O bond of C[Si]1(C)O[Si](C)(C)[O:2][Si:1](C)(C)O1, attacked in water by OH⁻, with 3 further water molecules", "context": "The etchant is met in TMAH, KOH and ammonia baths. Clusters and etchants are crossed systematically, so this needn't be a workable etch, and one step's rate isn't a film's etch rate.", "cluster_smiles": "C[Si]1(C)O[Si](C)(C)[O:2][Si:1](C)(C)O1", "etchant_smiles": "[OH-:3]", "numbered_atoms": "1 is the centre, 2 leaves it, and 3 or an atom like it attacks. Protons on N, O, S and halogens are free to move, so the names are of the starting forms.", "total_charge": -1, "method": {"search": "A learned potential (OrbMol-v2), with a correction for the solvent that we fitted to DFT, searched at random for the complexes, intermediates and saddles, with protons passing directly or by way of the other molecules. It kept only paths on which the named etchant breaks the named bond, though a water may bind the centre too, and which leave the cluster's other bonds whole. So an attack by another of the molecules, on another bond or on a capping group may be faster. Most of that search ran on a quicker network that we taught to copy the potential, which then refined the lowest. All structures are closed shells, so no path by way of radicals, or of the solid's own electrons and holes, was searched.", "structures_and_vibrations": "B3LYP-D4 in PySCF, in a C-PCM continuum of water with SMD's radii (but at least 2 Å for metals), then converged the lowest candidates, followed each saddle downhill to both its ends by relaxations in short steps, and gave the vibrations, by differences of its forces. Its basis is def2-SVP on H to F, and def2-TZVP on heavier atoms without the main groups' f functions, with diffuse functions on N, chalcogens and halogens. Every structure, vibration and energy here is from DFT or beyond. ", "energies": "Final energies are single points by PySCF, in the def2-TZVPD basis with density fitting, in SMD's continuum of water at 25 °C, with SMD18's radii for Br and I and at least 2 Å for each metal. Elements past Kr have def2's scalar-relativistic core potentials, and there is no other relativity, no spin–orbit coupling and no counterpoise correction. The second continuum is C-PCM, with 1.2 times the van der Waals radii (1.32 Å for H, and at least 2.4 Å for metals) and no surface tensions. The values in a vacuum are on the same structures. There most ions with two or more negative charges don't bind their last electrons, which only the basis holds in. CCSD(T) is a composite estimate of its basis limit in a vacuum, with ωB97M-V's solvation energy added: Hartree–Fock in quadruple zeta, MP2's correlation extrapolated from triple and quadruple zeta (both by PySCF), and Psi4's DLPNO-CCSD(T) less its local MP2 in triple zeta, with its normal cut-offs, but for a tight one on pairs and looser ones on triples. The bases are jun-cc-pV(n+d)Z for H, B to F and Al to Cl, cc-pwCVnZ for the d block, and aug-cc-pwCVnZ less its highest diffuse shell for the heavier p block, with core potentials from Cu on. The d block's outer cores and the heavier p block's d shells are correlated, and other cores are frozen. On 14 small reactions of ours, the local approximation was 0.014 eV (0.6% of their mean size) from canonical CCSD(T) on average, and at most 0.04 eV (3%), and bound every complex a little too weakly.", "charges_and_bond_orders": "Charges, Wiberg's bond orders (both in intrinsic atomic orbitals) and frontier levels are ωB97M-V's in SMD. Atoms are numbered by their lines in that point's own structure, and angles are in degrees.", "free_energies": "A free energy adds to each method's energy the zero-point and thermal terms of a rigid rotor and harmonic oscillator, with Grimme's free-rotor entropy for soft modes, at 1 mol/L. Each state is the lowest arrangement that was found for it, with no symmetry number or entropy of conformers, so values are for one bond. Changes of conformer and of hydrogen bonds, the moves of protons away from an intermediate's centre or within the reactants' and products' complexes, and a metal's uptake of water are all taken to be fast.", "barriers_and_rates": "The barrier is the largest rise in free energy along the path, from the separate reactants, their complex, or any intermediate that is reached before that rise's top. B3LYP-D4, with estimated thermal terms, judges which minima off the path are so reached. But where such a minimum seemed deep enough to raise the barrier, and its way in lay within about 30 kJ/mol of that top, ωB97M-V at 25 °C settles it for all methods. Every method's barrier is along the path that is lowest by ωB97M-V, which needn't be its own lowest. Rates are Eyring's, with no tunnelling or recrossing. The continuum is that of pure water at 25 °C at every temperature, which is a rough stand-in for a hot or concentrated bath, and its own entropy is counted in the energy. Bringing molecules together costs a gas's entropy here, so a barrier from the separate reactants probably grows too fast with temperature, by roughly 15 kJ/mol in 100 K, and these rates give no reliable activation energy."}, "known_errors": "These calculations missed their check against measurements, in every method. On 31 measured rates of molecules in water, ωB97M-V's barriers are 13 kJ/mol (17%) off on average, which is over a hundredfold in rate. It orders 49 of 53 clearly different pairs of molecules' rates rightly, but its differences are about as far off as the measured ones are large. Against 19 etch rates of Si, Ge and their compounds, each taken as one site's barrier, it's 27 kJ/mol (30%) off, and orders only 16 of 21 clear pairs rightly, so it doesn't predict selectivities. Its 22 activation energies are 30 kJ/mol (51%) too low on average. No molecule tested an oxidation, fluoride's attack on Si, or any bond of Si or Ge but Si–O, and nothing tested HfO₂, ZrO₂, a low-k film or any III–V compound but AlN. For Si–O bonds, ωB97M-V's barriers are 13 kJ/mol (19%) too high on average for four methylsiloxanes with H₃O⁺ and OH⁻, but 30 (30%) too low against six etch rates of silica. Water's own path also runs in such a bath, so a barrier above water's doesn't mean that this etchant slows the step. In our own tests, three new searches in place of the one, with an earlier and less thorough way of following them up, moved 102 barriers by 4 kJ/mol (6%) on average, 13 of them by over 10, and by at most 26. Converging and vibrating the structures again in a triple-zeta basis on every atom moved 21 smaller cases' barriers by 1.2 kJ/mol (1.4%) on average, and by at most 4. The forces leave out the grid's response. Adding it, on a finer grid, moved 34 structures' free energies by 0.3 kJ/mol on average (0.4% of a typical barrier), and by at most 3.", "separate_reactants": {"about": "The zero of every level is the cluster alone at 1 mol/L, and the etchant together with its waters at 1 mol/L, each in the continuum.", "cluster": {"centre": "Si9", "centre's_charge": 1.73, "centre's_neighbours": [{"atoms": "Si9–O8", "group": "O(Si), which leaves", "length_ang": 1.658, "bond_order": 0.72, "charge": -1.01, "hydrogen_bonds_accepted": 0}, {"atoms": "Si9–C10", "group": "CH₃", "length_ang": 1.852, "bond_order": 0.81, "charge": -0.93, "angle_from_the_leaving_atom": 109}, {"atoms": "Si9–C11", "group": "CH₃", "length_ang": 1.852, "bond_order": 0.81, "charge": -0.93, "angle_from_the_leaving_atom": 109}, {"atoms": "Si9–O12", "group": "O(Si)", "length_ang": 1.658, "bond_order": 0.72, "charge": -1.01, "hydrogen_bonds_accepted": 0, "angle_from_the_leaving_atom": 106}], "highest_filled_eV": -9.817, "lowest_empty_eV": 0.895}, "etchant_with_its_waters": {"molecules": "OH⁻ + 3 H₂O", "highest_filled_eV": -9.85}}, "mechanism": "associative: the centre takes a new group, and the bond breaks afterwards", "lowest_path_found": [{"point": "the reactants' complex", "molecules": "Si₃C₆H₁₈O₃ + OH⁻ + 3 H₂O", "free_energy_at_25_C_kJ_per_mol": {"ωB97M-V": 39.9, "PBE0-D3(BJ)": 42.2, "r²SCAN-D4": 39.2, "LC-ωPBE-D3(BJ)": 44.1, "ωB97M-V in C-PCM": 50.7}, "energy_without_thermal_terms_by_ωB97M-V_kJ_per_mol": -37.4, "centre": "Si9", "centre's_charge": 1.7, "centre's_neighbours": [{"atoms": "Si9–O8", "group": "O(Si), which leaves", "length_ang": 1.668, "bond_order": 0.71, "charge": -0.99, "hydrogen_bonds_accepted": 1}, {"atoms": "Si9–C10", "group": "CH₃", "length_ang": 1.853, "bond_order": 0.81, "charge": -0.92, "angle_from_the_leaving_atom": 109}, {"atoms": "Si9–C11", "group": "CH₃", "length_ang": 1.845, "bond_order": 0.84, "charge": -0.91, "angle_from_the_leaving_atom": 110}, {"atoms": "Si9–O12", "group": "O(Si)", "length_ang": 1.668, "bond_order": 0.71, "charge": -0.99, "hydrogen_bonds_accepted": 1, "angle_from_the_leaving_atom": 105}]}, {"point": "saddle 1", "what": "Between the two ends of its descents, Si9–O14 forms.", "unstable_mode_per_cm": "119i", "that_mode_mostly_changes": ["Si9–O14"], "free_energy_at_25_C_kJ_per_mol": {"ωB97M-V": 64.8, "PBE0-D3(BJ)": 71.9, "r²SCAN-D4": 64.0, "LC-ωPBE-D3(BJ)": 72.9, "ωB97M-V in C-PCM": 67.6}, "energy_without_thermal_terms_by_ωB97M-V_kJ_per_mol": -3.7, "centre": "Si9", "centre's_charge": 1.67, "centre's_neighbours": [{"atoms": "Si9–O8", "group": "O(Si), which leaves", "length_ang": 1.666, "bond_order": 0.71, "charge": -0.99, "hydrogen_bonds_accepted": 0}, {"atoms": "Si9–C10", "group": "CH₃", "length_ang": 1.871, "bond_order": 0.81, "charge": -0.9, "angle_from_the_leaving_atom": 115}, {"atoms": "Si9–C11", "group": "CH₃", "length_ang": 1.87, "bond_order": 0.81, "charge": -0.9, "angle_from_the_leaving_atom": 117}, {"atoms": "Si9–O12", "group": "O(Si)", "length_ang": 1.719, "bond_order": 0.62, "charge": -1.02, "hydrogen_bonds_accepted": 0, "angle_from_the_leaving_atom": 99}, {"atoms": "Si9–O14", "group": "OH", "length_ang": 2.422, "bond_order": 0.18, "charge": -0.9, "hydrogen_bonds_accepted": 2, "angle_from_the_leaving_atom": 77}]}, {"point": "intermediate 1", "what": "an adduct", "molecules": "Si₃C₆H₁₉O₄⁻ + 3 H₂O", "free_energy_at_25_C_kJ_per_mol": {"ωB97M-V": 53.2, "PBE0-D3(BJ)": 63.8, "r²SCAN-D4": 58.1, "LC-ωPBE-D3(BJ)": 61.1, "ωB97M-V in C-PCM": 57.2}, "energy_without_thermal_terms_by_ωB97M-V_kJ_per_mol": -21.6, "centre": "Si9", "centre's_charge": 1.64, "centre's_neighbours": [{"atoms": "Si9–O8", "group": "O(Si), which leaves", "length_ang": 1.88, "bond_order": 0.44, "charge": -1.01, "hydrogen_bonds_accepted": 1}, {"atoms": "Si9–C10", "group": "CH₃", "length_ang": 1.889, "bond_order": 0.79, "charge": -0.88, "angle_from_the_leaving_atom": 89}, {"atoms": "Si9–C11", "group": "CH₃", "length_ang": 1.888, "bond_order": 0.79, "charge": -0.9, "angle_from_the_leaving_atom": 91}, {"atoms": "Si9–O12", "group": "O(Si)", "length_ang": 1.717, "bond_order": 0.64, "charge": -0.98, "hydrogen_bonds_accepted": 1, "angle_from_the_leaving_atom": 90}, {"atoms": "Si9–O16", "group": "OH", "length_ang": 1.842, "bond_order": 0.5, "charge": -0.91, "hydrogen_bonds_accepted": 1, "angle_from_the_leaving_atom": 177}], "imaginary_modes_counted_as_real_per_cm": ["15i"]}, {"point": "saddle 2", "what": "Between the two ends of its descents, Si9–O8 breaks.", "unstable_mode_per_cm": "101i", "that_mode_mostly_changes": ["O8–Si9"], "free_energy_at_25_C_kJ_per_mol": {"ωB97M-V": 62.4, "PBE0-D3(BJ)": 74.0, "r²SCAN-D4": 67.7, "LC-ωPBE-D3(BJ)": 71.1, "ωB97M-V in C-PCM": 71.4}, "energy_without_thermal_terms_by_ωB97M-V_kJ_per_mol": -9.9, "centre": "Si9", "centre's_charge": 1.66, "centre's_neighbours": [{"atoms": "Si9–O8", "group": "O(Si), which leaves", "length_ang": 2.179, "bond_order": 0.28, "charge": -1.0, "hydrogen_bonds_accepted": 2}, {"atoms": "Si9–C10", "group": "CH₃", "length_ang": 1.875, "bond_order": 0.81, "charge": -0.9, "angle_from_the_leaving_atom": 86}, {"atoms": "Si9–C11", "group": "CH₃", "length_ang": 1.877, "bond_order": 0.79, "charge": -0.9, "angle_from_the_leaving_atom": 87}, {"atoms": "Si9–O12", "group": "O(Si)", "length_ang": 1.666, "bond_order": 0.71, "charge": -0.99, "hydrogen_bonds_accepted": 0, "angle_from_the_leaving_atom": 85}, {"atoms": "Si9–O14", "group": "OH", "length_ang": 1.785, "bond_order": 0.55, "charge": -0.91, "hydrogen_bonds_accepted": 1, "angle_from_the_leaving_atom": 174}]}, {"point": "the products' complex", "molecules": "Si₃C₆H₁₉O₄⁻ + 3 H₂O", "free_energy_at_25_C_kJ_per_mol": {"ωB97M-V": 1.0, "PBE0-D3(BJ)": 0.6, "r²SCAN-D4": -4.4, "LC-ωPBE-D3(BJ)": 5.1, "ωB97M-V in C-PCM": 0.9}, "energy_without_thermal_terms_by_ωB97M-V_kJ_per_mol": -68.7, "centre": "Si9", "centre's_charge": 1.68, "centre's_neighbours": [{"atoms": "Si9–O8", "group": "OH(Si), which leaves", "length_ang": 3.68, "bond_order": 0, "charge": -0.92, "hydrogen_bonds_accepted": 1}, {"atoms": "Si9–C10", "group": "CH₃", "length_ang": 1.87, "bond_order": 0.78, "charge": -0.93}, {"atoms": "Si9–C11", "group": "CH₃", "length_ang": 1.867, "bond_order": 0.78, "charge": -0.92}, {"atoms": "Si9–O12", "group": "O(Si)", "length_ang": 1.674, "bond_order": 0.68, "charge": -1.01, "hydrogen_bonds_accepted": 0}, {"atoms": "Si9–O13", "group": "O", "length_ang": 1.619, "bond_order": 0.89, "charge": -1.01, "hydrogen_bonds_accepted": 3}]}], "barrier": {"at_25_C_kJ_per_mol": {"ωB97M-V": 64.8, "PBE0-D3(BJ)": 74.0, "r²SCAN-D4": 67.7, "LC-ωPBE-D3(BJ)": 72.9, "ωB97M-V in C-PCM": 71.4}, "range_over_the_methods_kJ_per_mol": 9.2, "that_range_as_percent_of_ωB97M-V's_barrier": 14, "by_ωB97M-V_it_runs": "from the separate reactants to saddle 1", "its_parts_by_ωB97M-V_kJ_per_mol": {"energy_in_a_vacuum": -60.1, "the_continuum": 56.4, "zero_point_energy": 10.3, "thermal_enthalpy": -2.2, "minus_T_times_entropy": 60.4}, "the_same_rise_by_the_structures'_B3LYP-D4_kJ_per_mol": 75.2}, "rates": [{"celsius": 25, "barrier_by_ωB97M-V_kJ_per_mol": 64.8, "log10_of_the_rate_per_second_with_1_mol_per_L_of_etchant": {"ωB97M-V": 1.4, "PBE0-D3(BJ)": -0.2, "r²SCAN-D4": 0.9, "LC-ωPBE-D3(BJ)": 0.0, "ωB97M-V in C-PCM": 0.3}, "log10_of_the_dilute_rate_constant_from_the_separate_reactants_by_ωB97M-V_L_per_mol_s": 1.4}, {"celsius": 80, "barrier_by_ωB97M-V_kJ_per_mol": 76.1, "log10_of_the_rate_per_second_with_1_mol_per_L_of_etchant": {"ωB97M-V": 1.6, "PBE0-D3(BJ)": 0.3, "r²SCAN-D4": 1.2, "LC-ωPBE-D3(BJ)": 0.4, "ωB97M-V in C-PCM": 0.7}}], "net_reaction": {"about": "That bond's reaction with the neutral reagent, between separate molecules in the continuum with no explicit water, each at 1 mol/L but for water, which is pure. Against eight measured equilibria, ωB97M-V's net reactions are 28 kJ/mol (109%) too favourable for the four in which HF replaces a borate's OH, and 6 (47%) off on average for the rest.", "smiles": "C[Si]1(C)O[Si](C)(C)O[Si](C)(C)O1 + O >> C[Si](C)(O)O[Si](C)(C)O[Si](C)(C)O", "free_energy_at_25_C_kJ_per_mol": {"ωB97M-V": 18.1, "PBE0-D3(BJ)": 16.5, "r²SCAN-D4": 14.7, "LC-ωPBE-D3(BJ)": 20.0, "CCSD(T)": 21.1, "ωB97M-V in C-PCM": 18.9}, "energy_without_thermal_terms_by_ωB97M-V_kJ_per_mol": -13.9}, "starts_in_the_search": 10007, "series": ["C[Si]1(C)O[Si](C)(C)[O:2][Si:1](C)(C)O1 with each etchant"], "structures_ang": {"the separate cluster": ["C -2.443 0.864 -1.904", "Si -1.015 -0.213 -1.424", "C -0.718 -1.600 -2.616", "O 0.356 0.711 -1.304", "Si 1.426 1.032 -0.079", "C 1.450 2.853 0.254", "C 3.090 0.353 -0.527", "O 0.846 0.234 1.253", "Si -0.447 -0.768 1.522", "C -1.533 -0.030 2.829", "C 0.168 -2.460 1.957", "O -1.278 -0.835 0.089", "H -3.375 0.276 -1.952", "H -2.584 1.676 -1.173", "H -2.274 1.316 -2.895", "H 0.139 -2.213 -2.293", "H -0.503 -1.209 -3.624", "H -1.604 -2.253 -2.684", "H 0.443 3.216 0.518", "H 2.131 3.088 1.088", "H 1.795 3.407 -0.634", "H 3.029 -0.730 -0.720", "H 3.480 0.844 -1.434", "H 3.813 0.519 0.289", "H -2.419 -0.661 3.003", "H -0.986 0.060 3.782", "H -1.876 0.974 2.531", "H 0.757 -2.434 2.888", "H 0.808 -2.859 1.154", "H -0.675 -3.156 2.104"], "the reactants' complex": ["C 0.914 2.198 2.342", "Si 0.102 1.711 0.749", "C -0.654 3.149 -0.128", "O 1.218 0.958 -0.236", "Si 1.732 -0.629 -0.214", "C 3.033 -0.837 1.089", "C 2.323 -1.131 -1.889", "O 0.379 -1.508 0.208", "Si -0.854 -1.097 1.254", "C -0.325 -1.441 2.996", "C -2.402 -1.991 0.795", "O -1.053 0.546 1.047", "O 0.467 1.597 -3.059", "O -3.177 0.887 -1.048", "O -1.640 0.024 -3.001", "O -0.900 -2.414 -2.347", "H 0.178 2.651 3.026", "H 1.711 2.937 2.158", "H 1.361 1.327 2.844", "H -1.130 2.855 -1.073", "H 0.120 3.903 -0.344", "H -1.416 3.619 0.516", "H 3.351 -1.891 1.151", "H 2.660 -0.532 2.078", "H 3.919 -0.226 0.851", "H 2.634 -2.188 -1.874", "H 1.547 -1.007 -2.657", "H 3.197 -0.523 -2.174", "H 0.599 -0.897 3.247", "H -0.139 -2.518 3.137", "H -1.110 -1.133 3.705", "H -2.708 -1.788 -0.240", "H -2.252 -3.077 0.908", "H -3.221 -1.689 1.468", "H 0.836 1.485 -2.166", "H -2.605 0.557 -1.817", "H -0.351 0.997 -3.058", "H -2.114 0.036 -3.844", "H -2.586 0.831 -0.278", "H -1.197 -1.484 -2.623", "H -0.450 -2.269 -1.497"], "saddle 1": ["C -0.144 4.223 0.715", "Si -0.739 2.476 0.911", "C -2.166 2.355 2.097", "O -1.241 1.913 -0.573", "Si -0.921 0.453 -1.296", "C -0.031 0.749 -2.897", "C -2.515 -0.469 -1.526", "O 0.048 -0.388 -0.273", "Si 0.955 -0.117 1.099", "C 0.330 -0.953 2.651", "C 2.795 0.121 0.871", "O 0.492 1.513 1.394", "O 2.324 -2.193 -1.919", "O 1.518 -2.395 0.499", "O -0.119 -3.383 -2.587", "O -0.735 -3.551 0.150", "H 0.691 4.276 -0.002", "H 0.206 4.625 1.681", "H -0.954 4.875 0.350", "H -2.510 1.310 2.182", "H -3.018 2.969 1.762", "H -1.872 2.700 3.103", "H 0.919 1.281 -2.720", "H 0.197 -0.206 -3.396", "H -0.642 1.356 -3.586", "H -3.007 -0.638 -0.554", "H -2.336 -1.448 -1.998", "H -3.207 0.099 -2.168", "H 1.092 -1.610 3.097", "H -0.546 -1.579 2.418", "H 0.026 -0.208 3.404", "H 3.381 -0.667 1.365", "H 3.047 0.096 -0.202", "H 3.112 1.099 1.268", "H 2.053 -2.257 -0.923", "H 0.170 -3.095 0.352", "H 2.133 -2.775 1.140", "H -0.442 -3.479 -1.662", "H 0.756 -2.947 -2.467", "H -1.403 -2.884 0.364", "H 2.302 -1.248 -2.125"], "intermediate 1": ["C -1.764 -1.996 -2.463", "Si -0.251 -1.268 -1.674", "C 1.251 -2.332 -1.924", "O 0.023 0.236 -2.318", "Si 0.425 1.555 -1.369", "C -1.121 2.570 -1.134", "C 1.739 2.529 -2.256", "O 1.001 0.964 0.034", "Si 0.358 -0.348 1.218", "C -0.386 1.030 2.274", "C 2.099 -1.024 1.490", "O -0.543 -1.051 -0.063", "O -2.835 -1.336 3.241", "O -3.283 -0.823 0.518", "O 2.999 2.395 1.091", "O -0.368 -1.592 2.365", "H -2.003 -2.978 -2.024", "H -2.637 -1.337 -2.331", "H -1.601 -2.136 -3.544", "H 1.111 -3.325 -1.465", "H 1.452 -2.478 -2.998", "H 2.140 -1.867 -1.469", "H -0.925 3.442 -0.489", "H -1.504 2.939 -2.100", "H -1.913 1.968 -0.660", "H 2.015 3.428 -1.682", "H 1.381 2.857 -3.246", "H 2.648 1.923 -2.402", "H -1.245 1.468 1.739", "H -0.736 0.698 3.262", "H 0.342 1.844 2.413", "H 2.846 -0.640 0.781", "H 2.432 -0.766 2.511", "H 2.099 -2.126 1.432", "H -1.874 -1.421 2.945", "H -3.278 -0.954 1.491", "H -2.335 -0.910 0.279", "H 3.127 2.051 1.987", "H 2.252 1.848 0.716", "H -0.280 -2.493 2.021", "H -2.856 -0.544 3.799"], "saddle 2": ["C 2.183 2.657 0.133", "Si 1.238 1.323 1.016", "C 1.781 1.143 2.784", "O -0.375 1.687 1.013", "Si -1.576 1.095 0.009", "C -2.250 2.533 -0.974", "C -2.925 0.420 1.108", "O -0.890 -0.018 -0.958", "Si 0.669 -1.429 -0.388", "C 0.806 -1.838 -2.213", "C -0.639 -2.287 0.650", "O 1.456 -0.090 0.216", "O 2.628 -2.398 2.743", "O 2.044 -2.449 0.118", "O 0.182 1.320 -3.035", "O -2.780 -1.311 -2.307", "H 1.840 2.749 -0.910", "H 3.263 2.433 0.121", "H 2.044 3.631 0.630", "H 1.655 2.091 3.333", "H 1.183 0.371 3.297", "H 2.844 0.856 2.843", "H -3.023 2.194 -1.683", "H -2.710 3.279 -0.305", "H -1.456 3.034 -1.550", "H -3.730 -0.034 0.505", "H -3.371 1.232 1.707", "H -2.543 -0.346 1.798", "H -0.074 -1.569 -2.808", "H 0.991 -2.918 -2.331", "H 1.684 -1.318 -2.635", "H -0.370 -3.341 0.822", "H -1.639 -2.246 0.198", "H -0.700 -1.801 1.638", "H 2.405 -2.394 1.771", "H -2.051 -0.845 -1.797", "H 1.931 -3.380 -0.118", "H -0.198 0.796 -2.273", "H 0.887 0.760 -3.388", "H -2.951 -2.117 -1.799", "H 2.534 -1.475 3.018"], "the products' complex": ["C 2.233 1.203 1.277", "Si 0.613 1.815 0.602", "C 0.500 3.667 0.586", "O -0.609 1.232 1.553", "Si -1.795 0.078 1.505", "C -3.057 0.566 0.228", "C -2.514 -0.083 3.206", "O -1.118 -1.379 1.112", "Si 0.625 -0.103 -1.868", "C 2.394 -0.044 -2.471", "C -0.567 0.063 -3.295", "O 0.389 1.264 -0.931", "O 0.347 -1.439 -0.999", "O 0.995 -2.406 2.610", "O 2.394 -2.582 0.179", "O -1.169 -3.356 -2.008", "H 2.381 1.545 2.314", "H 3.074 1.576 0.670", "H 2.268 0.102 1.271", "H -0.469 3.996 0.177", "H 0.597 4.072 1.607", "H 1.302 4.103 -0.032", "H -2.603 0.607 -0.775", "H -3.479 1.560 0.452", "H -3.887 -0.159 0.199", "H -1.737 -0.367 3.936", "H -3.302 -0.853 3.227", "H -2.960 0.870 3.534", "H 2.619 -0.904 -3.124", "H 2.589 0.878 -3.044", "H 3.098 -0.070 -1.623", "H -1.609 0.070 -2.933", "H -0.395 0.999 -3.853", "H -0.458 -0.778 -4.000", "H -0.561 -1.403 0.252", "H 1.598 -2.502 1.839", "H 0.184 -2.034 2.196", "H 3.128 -1.953 0.128", "H 1.631 -2.127 -0.305", "H -2.072 -3.112 -1.758", "H -0.598 -2.616 -1.640"]}, "run_times": ["search by a learned potential (OrbMol-v2) plus a model of solvation (41 atoms): 1,413 s on 32 vCPUs (AMD EPYC).", "convergence of saddles, with the descents to their ends, by B3LYP-D4 in C-PCM water, in PySCF, 2 runs (41 atoms): 1,575 to 1,584 s each on 16 vCPUs (AMD EPYC).", "relaxation of the lowest candidates by B3LYP-D4 in C-PCM water, in PySCF, 4 runs (33 to 41 atoms): 666 to 1,209 s each on 16 vCPUs (AMD EPYC).", "vibrations by B3LYP-D4 in C-PCM water, in PySCF, 12 runs (30 to 41 atoms): 547 to 1,583 s each on 32 vCPUs (AMD EPYC, Intel Xeon).", "search by a learned potential (OrbMol-v2) plus a model of solvation, 3 runs (11 to 33 atoms): 259 to 448 s each on 16 vCPUs (AMD EPYC, Intel Xeon).", "relaxation of the lowest candidates by B3LYP-D4 in C-PCM water, in PySCF (30 atoms): 326 s on 8 vCPUs (AMD EPYC).", "relaxation of the lowest candidates by B3LYP-D4 in C-PCM water, in PySCF, 2 runs (3 to 11 atoms): 17 to 108 s each on 4 vCPUs (AMD EPYC).", "vibrations by B3LYP-D4 in C-PCM water, in PySCF, 2 runs (3 to 11 atoms): 7 to 101 s each on 4 vCPUs (AMD EPYC).", "search by a learned potential (OrbMol-v2) plus a model of solvation (3 atoms): 10 s on 4 vCPUs (AMD EPYC).", "def2-TZVPD single points in PySCF, in four functionals in SMD water, and in ωB97M-V also in C-PCM and a vacuum, 7 runs (30 to 41 atoms): 527 to 1,878 s each on 8 vCPUs (AMD EPYC).", "def2-TZVPD single points in PySCF, in four functionals in SMD water, and in ωB97M-V also in C-PCM and a vacuum, 2 runs (3 to 11 atoms): 18 to 74 s each on 4 vCPUs (AMD EPYC)."]}